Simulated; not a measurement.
{"formula": "K2Te", "space_group": "Fm-3m", "property": "relaxed structure and ground state", "method": {"name": "r²SCAN+rVV10", "program": "dft", "spin_orbit_shift_from": {"band gap": "r²SCAN+rVV10+SOC", "formation energy": "r²SCAN+rVV10+SOC"}, "in_general": "The crystal is relaxed with density functional theory in a plane-wave PAW code, using r²SCAN+rVV10, with spin. That is r²SCAN, a meta-GGA functional, with the nonlocal rVV10 term for dispersion forces. DFT starts from a learned potential's guess (PET-MAD or PET-OMat) where that lies near the starting structure, and from the starting structure too where the guess goes far. A few collinear magnetic orders are tried wherever a moment survives, and the relaxation keeps the starting symmetry unless such an order lowers it. All this is at 0 K, for perfectly ordered crystals, without zero-point energy, spin–orbit coupling or a Hubbard U."}, "structure": {"cell": {"a": 8.12}, "sites": [["K", "8c", 0.25, 0.25, 0.25], ["Te", "4a", 0, 0, 0]], "relaxed_in": "r²SCAN+rVV10", "starting_structure": "a measured one from the Crystallography Open Database", "before_relaxation": {"space_group": "Fm-3m", "cell": {"a": 8.152}, "sites": [["K", "8c", 0.25, 0.25, 0.25], ["Te", "4a", 0, 0, 0]]}}, "values": {"volume_Å3_per_atom": 44.62, "density_g_per_cm3": 2.55, "formation_energy_eV_per_atom": -1.205, "cohesive_energy_eV_per_atom": 2.65, "band_gap_eV": 2.54, "least_direct_gap_eV": 2.6, "formation_energy_with_spin_orbit_eV_per_atom": -1.2, "band_gap_with_spin_orbit_eV": 2.33, "magnetic_order": "none"}, "measured": ["Measured at an unlisted temperature: a = 8.152 Å (Zintl et al., Zeitschrift für Elektrochemie und angewandte physikalische Chemie 40, 588, 1934; COD 1011377). Cells that old were often given in kX units, and so may be 0.2% too short. The relaxed volume is 1.2% smaller."], "notes_on_the_results": {"notes": ["Relaxed K₂Te: space group Fm-3m, 3 atoms in the primitive cell, 44.62 Å³ per atom, 2.55 g/cm³", "Neighbours: K has 4 Te at 3.52 Å [KTe₄ tetrahedron]. Te has 8 K at 3.52 Å [TeK₈ cube].", "Formation energy: −1.205 eV per atom, from bcc K (space group Im-3m) and trigonal Te (space group P3_121).", "Magnetism: no moments survive from a start with parallel spins.", "Band gap (r²SCAN+rVV10): 2.54 eV, indirect, from L to Γ. The least direct gap is 2.60 eV, at Γ.", "Band gap in r²SCAN+rVV10, with spin–orbit coupling: 2.33 eV, against 2.54 eV without it. With it the least direct gap is 2.40 eV.", "In r²SCAN+rVV10 the coupling raises the formation energy by 0.005 eV per atom, to −1.200."]}, "run_times": {"this_calculation": ["r²SCAN+rVV10 single point, 2 runs (3 atoms, 4×4×4 k-mesh): 3 s (spin-polarised) and 3 s on 4 vCPUs (AMD EPYC).", "r²SCAN+rVV10 relaxation, 2 runs (3 atoms): 4 s (4×4×4 k-mesh, 4 steps) and 4 s (7×7×7 k-mesh, 2 steps) on 4 vCPUs (AMD EPYC).", "r²SCAN+rVV10 single point with band energies, 2 runs (3 atoms, 4×4×4 k-mesh): 3 s (bands at 12 k-points) and 4 s (bands at 33 k-points) on 4 vCPUs.", "r²SCAN+rVV10+SOC single point with band energies (3 atoms, 4×4×4 k-mesh, bands at 9 k-points): 4 s on 4 vCPUs (AMD EPYC).", "r²SCAN+rVV10+SOC single point with band energies (3 atoms, 4×4×4 k-mesh, with a search for the band edges over many further k-points): 3 s on 16 vCPUs (AMD EPYC).", "Together these used 2.5 vCPU-minutes."]}}